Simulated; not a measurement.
{"formula": "Ti6NiBi2", "space_group": "P-62m", "property": "electron–phonon coupling and superconductivity", "method": {"name": "An attempt at harmonic phonons and their coupling to the electrons by linear response in r²SCAN, without spin–orbit coupling, and then at the isotropic Eliashberg equations, with an assumed μ* of 0.13, the conventional value (arXiv:cond-mat/9604124), which we take at the phonons' root mean square energy", "program": "dft", "known_error": "In our tests on 39 superconductors it gave 0.3 to 5.5 times the measured transition temperature, and typically 1.3 times, on 20 its λ was typically 1.5 times the value inferred from experiment, and a few metals that hardly superconduct, or don't, got transitions of up to 12 K."}, "notes": ["Spin fluctuations are left out, and if they are strong here they would lower the transition, or remove it. Spin–orbit coupling is left out, which may matter with Bi."], "caution": "Some of these results are doubtful; see the notes after them.", "values": {"electron_phonon_coupling_lambda": null, "superconducting_temperature_K": null}, "structure": {"cell": {"a": 7.345, "c": 3.554}, "sites": [["Ti", "3f", 0.3793, 0, 0], ["Ti", "3g", 0.7711, 0, 0.5], ["Ni", "1a", 0, 0, 0], ["Bi", "2d", "1/3", "2/3", 0.5]], "relaxed_in": "r²SCAN", "starting_structure": "a calculated one from the Open Quantum Materials Database"}, "ground_state": {"method": "r²SCAN", "program": "dft", "energy_above_hull_meV_per_atom": 12, "magnetic_order": "antiferromagnetic"}, "notes_on_the_results": {"notes": ["No value is given. The ground state has moments, which a run in PBEsol didn't keep, and this calculation is of the crystal without them.", "The run's numbers follow all the same. They may be far off.", "The DFT code relaxed the crystal again in r²SCAN, where its volume is 0.9% smaller. Linear response gave its harmonic phonons and their coupling to the electrons, on a mesh that stands for a supercell 14 Å wide. The electrons' smearing of 0.4 eV, with which the phonons were calculated, can hide a weak charge-density wave. For the sums over the Fermi surface, the phonons and their coupling were interpolated onto a much denser mesh.", "Coupling: λ = 0.43, with 0.83 states per eV per atom at r²SCAN's Fermi level. The phonons that couple have a logarithmic mean of 16.1 meV and a root mean square of 19.8 meV, so λ⟨ω²⟩ = 168 meV². That product goes inversely as the mass of the atoms that move, so it weighs light atoms most, and compares the strength of scattering only between crystals of like masses. The highest phonon is 38.4 meV.", "Phonons under 16.1 meV give half of λ. By wavevector, the 35% of the zone that couples most strongly gives half. The three lowest of the 27 branches give 25%. By the atoms that move, Ti gives 0.25, Ni gives 0.06 and Bi gives 0.12.", "Transition: the isotropic Eliashberg equations give 0.48 K with an assumed repulsion of μ* = 0.13 at the phonons' root mean square energy, 1.0 K with 0.10 and 0.18 K with 0.16. McMillan's formula gives 0.56 K, and Allen and Dynes's 0.57 K.", "The anisotropic equations, which let the gap vary over the Fermi surface as it can in a clean crystal, and follow the density of states away from the Fermi level, give 0.57 K. At a quarter of that temperature, the middle 90% of the states at the Fermi level have gaps of 0.059 to 0.109 meV, a spread of 60% of their mean. With a transition under 1 K, that spread is unsure, and isn't among the values.", "The coupling makes the electrons 1 + λ = 1.43 times as heavy, and with that their heat capacity over the temperature is γ = 25.24 mJ/(mol K²) per formula unit. The bands alone give a plasma energy of E = 2.7 eV and a Fermi speed of v = 0.25 × 10⁶ m/s, in the mean over directions. Without defects, the London penetration depth is then ħc√(1 + λ)/E = 88 nm. Mitrović's fit gives a superconducting gap of Δ = 0.0725 meV for the isotropic transition, and so a coherence length of ħv/(πΔ(1 + λ)) = 499 nm.", "With an eighth of the points on the mesh for the Fermi surface, λ comes out within 1%, and the transition within 0.1 K. The full mesh's density of states is within 3% of the converged one. The phonons' own mesh wasn't refined.", "The remaining notes are on the crystal's structure and ground state.", "Only some starts reach its moments, and DFT often gives such a metal moments that the real one lacks, so this one's may not be real.", "In its magnetic order, a distortion strains the crystal by up to 0.4% and shifts atoms by up to 0.02 Å, which is averaged out in the structure that is given."]}, "run_times": {"this_property": ["r²SCAN single point, 2 runs (9 atoms): 12 s (63 k-points) and 38 s (686 k-points) on 4 vCPUs (Intel Xeon).", "r²SCAN relaxation (9 atoms, 275 k-points, 6 steps): 41 s on 4 vCPUs (Intel Xeon).", "r²SCAN DFPT electron–phonon coupling with its ground state, Boltzmann resistivity and Eliashberg equations (9 atoms, 128 k-points, 16-point q-mesh, 3,456-point fine k- and q-mesh): 13 min on 60 vCPUs (Intel Xeon).", "Together these used 13 vCPU-hours."]}}